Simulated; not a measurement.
{"property": "adsorption energy", "adsorbate": "WCl5", "adsorbate_name": "tungsten pentachloride", "adsorbate_formula": "Cl5W", "surface": "bare C54-TiSi₂(001)", "series": ["Adsorption of compounds of W on bare C54-TiSi₂(001), changing the ligands", "Adsorption of the compounds MCl5 on bare C54-TiSi₂(001), changing the central atom M", "Adsorption of WCl5 on bare silicides and aluminides, changing the compound"], "definition": "The energy of the slab with one adsorbate, less those of the relaxed clean slab and the free adsorbate, so that a negative one means binding. It has no zero-point, thermal or spin–orbit term.", "method": "Plane-wave PAW DFT, with a dipole correction and Gaussian smearing of 0.2 eV, extrapolated to none. r²SCAN+rVV10 relaxed the slabs at a cutoff of 570 eV with a shifted 2×2 mesh, and their energies are single points with a Γ-centred 3×3 mesh. rev-vdW-DF2, vdW-DF2 and optB88-vdW each relaxed the lowest structure and its references again, with no search of its own (so a looser form may be lower in it) and with the slab scaled to its own lattice, at 510 eV (570 for vdW-DF2 and optB88-vdW). The free adsorbate is in a box, at Γ with 0.01 eV of smearing. The DFT code's cutoffs are the middle of a smooth edge, and its single points have its search for lower electronic states. Its runs with the adsorbate are spin-polarised, with a free moment.", "slab": "The slab was cut from the bulk crystal, with 4 atomic layers. The lowest 2 are held at the bulk's places. Its cell has 32 Ti and 64 Si, and one adsorbate on one side, which is 0.64 per nm².", "search": "The learned potential PET-MAD with D3 and another learned potential proposed poses from 208 starts and 48 further moves. DFT took a few steps in 13 trials, and went on to relax 3. The search was for the whole molecule, and didn't look for its reactions, whose products may lie much lower. Starts were put in contact, so a barrier may lie between the gas and a structure here.", "known_errors": "This sort of face wasn't checked against measurements. On others r²SCAN+rVV10 mostly bound small adsorbates too strongly, with mean errors of 23% for atoms, radicals and CO on bare metals, 31% for other molecules there and 41% on bare conducting compounds. Against the RPA on its own structures, on Cu, Ru, Mo and TiN, r²SCAN+rVV10 bound molecules more strongly by 0.42 eV on average (44%, in 38 cases), and atoms and radicals by 0.45 eV (12%, in 17). rev-vdW-DF2 did so by 21% and 13%. In 70 random cases, two searches that were at least as thorough as this one differed by over 0.05 eV in five (by up to 1.2 eV, or about 50%), and in a sixth only one of them found a minimum with the molecule whole. So a lower structure is missed in a few per cent or more. In 25 cases, 1.3 to 2 times the area moved the energy by 0.02 eV on average (1%), and 0.19 at most. On ten metallic faces two more held layers moved CO's and O's energies by 0.06 eV on average (2%), and by 0.13 at most.", "notes": ["This four-layer slab takes a slight (2×1) distortion, which is calculated and not a measured one.", "The energies here count from a higher, metastable form."], "adsorption_energy_eV": {"r²SCAN+rVV10": -6.76, "rev-vdW-DF2": -6.45, "vdW-DF2": null, "optB88-vdW": -6.43}, "why_null": {"vdW-DF2": "The slab doesn't keep its form in that functional, where atoms of the clean one moved by up to 1.0 Å."}, "agreement": "The 3 functionals agree on the sign. They span 0.33 eV, or 5% of r²SCAN+rVV10's value.", "lower_product_from_another_start": {"about": "So in r²SCAN+rVV10 the whole adsorbate is at best metastable. The barrier to this wasn't calculated and may be high, and other products may lie lower.", "binding": "It is split into Cl4W (bonded to the surface's Si and Ti) and Cl (bonded to the surface's Ti). Within the adsorbate 1 W–Cl bond opened.", "energy_from_the_same_zero_eV": {"r²SCAN+rVV10": -7.42, "rev-vdW-DF2": -7.12, "vdW-DF2": null, "optB88-vdW": -7.13}, "why_null": {"vdW-DF2": "The slab doesn't keep its form in that functional, where atoms of the clean one moved by up to 1.0 Å."}}, "log10_of_the_desorption_rate_per_s": {"about": "Only an estimate, which takes the binding energy for the barrier. Its prefactor of 1e16 per second is assumed, and could be off by two or three powers of ten. Each 0.1 eV of error in the energy is about another, and r²SCAN+rVV10 mostly binds too strongly, so the true rate is probably higher, and may lie outside the range. A reaction may come first.", "150 °C": {"r²SCAN+rVV10": -65, "range_over_the_functionals": [-65, -61]}, "300 °C": {"r²SCAN+rVV10": -43, "range_over_the_functionals": [-43, -41]}}, "in_r²SCAN+rVV10": {"geometry": {"about": "A bond here is a distance within 0.4 Å of the sum of two covalent radii, or 0.3 Å with H.", "binding": "4 of its Cl are each bonded to 1 Ti of the surface; its W is bonded to 2 Si and 2 Ti of the surface. Within the slab 1 Si–Si bond formed.", "bonds_to_the_surface": {"adsorbate Cl (which had bonds to 1 W) to surface Ti": {"ang": [2.35, 2.35, 2.64, 2.64], "bond_index_ICOBI": [0.53, 0.53, 0.34, 0.34]}, "adsorbate W (which had bonds to 5 Cl) to surface Si": {"ang": [2.49, 2.49], "bond_index_ICOBI": [0.62, 0.62]}, "adsorbate W (which had bonds to 5 Cl) to surface Ti": {"ang": [3.1, 3.1], "bond_index_ICOBI": [0.3, 0.3]}}, "height_of_its_lowest_W_over_the_outermost_Si_and_Ti_ang": 2.08, "its_most_changed_bonds_free_and_adsorbed_ang": {"W–Cl": [[2.234, 2.615], [2.237, 2.616], [2.225, 2.383], [2.309, 2.439]]}, "largest_move_in_the_slab_but_for_H_ang": {"Si": 0.35}, "shortest_distance_to_its_periodic_images_ang": 7.67}, "parts_of_the_energy_eV": {"straining_the_slab": 0.53, "straining_the_adsorbate": 3.56, "joining_the_two_in_those_shapes": -10.85}, "rVV10's_term_within_the_whole_eV": -0.71, "bader_charges_e": {"net_on_the_adsorbate's_atoms": -1.8, "at_its_closest_bonds_before_and_after": {"surface Si": [-0.58, -0.37], "adsorbate W (which had bonds to 5 Cl)": [2.25, 1.26], "adsorbate Cl (which had bonds to 1 W)": [-0.49, -0.61], "surface Ti": [1.23, 1.38]}}, "dipole_of_the_free_adsorbate_debye": 0.58, "work_function_clean_and_covered_eV": [3.84, 5.08], "d_band_centre_of_the_clean_site_from_the_fermi_level_eV": {"Ti": 0.96}, "moments_muB": {"free_adsorbate": 1.0, "clean_slab": 0.0, "slab_with_the_adsorbate": 0.95, "of_which_on_the_adsorbate_by_hirshfeld": 0.9, "largest_on_an_atom_of_the_slab": {"Ti": 0.07}}, "vibrations": {"about": "Harmonic and unscaled. The slab is fixed but for atoms bonded to the adsorbate (unless 6.5 or more times as heavy as their partner), so some modes are partly the slab's. The zero-point change is with all of it fixed. The adsorbed list has only modes with over 12% of their kinetic energy on the adsorbate, so it may lack the Si–W and Ti–W stretching against the surface, in which mostly the slab's lighter atom moves. Modes against the surface are rough, and those under 100 cm⁻¹ aren't listed.", "free_per_cm": [420, 410, 390, 362, 335, 188, 169, 166, 143, 108], "adsorbed_per_cm": [360, 360, 327, 264, 263, 240, 230, 226, 220, 205, 202, 195, 184, 182, 175, 173, 167, 165, 140, 135, 125, 120, 119, 110], "change_of_zero_point_energy_on_adsorption_eV": 0.02}, "structure": {"about": "In Å, from the slab's nearest atom, with z along the outward normal.", "cell_ang": [[12.547, 0.0, 0.0], [-1.763, 12.492, 0.0], [0.0, 0.0, 27.0]], "adsorbate": ["W -0.45 -2.31 2.01", "Cl -1.00 -4.66 2.35", "Cl -0.45 -2.31 4.39", "Cl 0.09 0.04 2.35", "Cl 2.05 -3.01 2.27", "Cl -2.96 -1.61 2.27"], "nearest_atoms_of_the_slab": ["Ti 0.00 0.00 0.00", "Ti -0.90 -4.62 0.00", "Si 0.88 -2.44 -0.09", "Si -1.78 -2.17 -0.09", "Ti 3.51 -3.08 0.07", "Ti -4.41 -1.54 0.07", "Si 1.83 -5.36 -0.15", "Si -2.74 0.75 -0.15", "Si -3.67 -4.02 -0.15", "Si 2.77 -0.60 -0.15", "Si -0.86 2.64 -0.07", "Si -0.04 -7.25 -0.07", "Si -2.61 -6.87 -0.12", "Si 1.70 2.25 -0.12"]}}, "as_the_other_functionals_relaxed_it": {"rev-vdW-DF2": {"lattice_longer_by_percent": 0.6, "binding": "4 of its Cl are each bonded to 1 Ti of the surface; its W is bonded to 2 Si and 2 Ti of the surface.", "bond_from_its_Cl_to_Ti_ang": 2.35}, "optB88-vdW": {"lattice_longer_by_percent": 1.0, "binding": "4 of its Cl are each bonded to 1 Ti of the surface; its W is bonded to 2 Si and 2 Ti of the surface. Within the slab 1 Si–Si bond opened and 1 Si–Si bond formed.", "bond_from_its_Cl_to_Ti_ang": 2.36}}, "orbital_levels_from_the_vacuum_eV": {"about": "An empty level within 1.2 eV of the vacuum is left out.", "r²SCAN+rVV10": {"free_adsorbate": {"highest_filled": -5.87, "lowest_empty": -5.34}}}, "runs_below": "They are those on the slab with its adsorbate, and any that ran out of memory. The references' had like inputs, and are left out with their warnings. The first steps were stopped after six on purpose, which the DFT code can call a failure.", "run_times": ["relaxations with a learned potential, and not DFT (102 atoms): 20 s on one shared H100.", "search for poses with the learned potential PET-MAD-S 1.6.0 and D3 (102 atoms): 876 s on 16 vCPUs (AMD EPYC).", "r²SCAN+rVV10 first steps from several poses in the DFT code, 4 runs (102 atoms): 837 to 1,286 s each on 16 vCPUs (AMD EPYC, Intel Xeon).", "r²SCAN+rVV10 relaxation, 3 runs (102 atoms): 203 to 793 s each on 16 vCPUs (AMD EPYC, Intel Xeon).", "r²SCAN+rVV10 forces at displaced structures, for vibrations, in the DFT code (102 atoms): 6,254 s on 32 vCPUs (AMD EPYC).", "r²SCAN+rVV10 single point, 2 runs (102 atoms): 852 to 865 s each on 32 vCPUs (AMD EPYC, Intel Xeon).", "rev-vdW-DF2 relaxation, 2 runs (102 atoms): 228 to 318 s each on 16 vCPUs (AMD EPYC, Intel Xeon).", "rev-vdW-DF2 single point, 2 runs (102 atoms): 209 to 567 s each on 32 vCPUs (AMD EPYC, Intel Xeon).", "vdW-DF2 relaxation, 2 runs (102 atoms): 323 to 1,006 s each on 16 vCPUs (AMD EPYC, Intel Xeon).", "vdW-DF2 single point, 2 runs (102 atoms): 124 to 185 s each on 32 vCPUs (AMD EPYC).", "optB88-vdW relaxation, 2 runs (102 atoms): 265 to 494 s each on 16 vCPUs (AMD EPYC).", "optB88-vdW single point, 2 runs (102 atoms): 213 to 537 s each on 32 vCPUs (AMD EPYC, Intel Xeon)."]}